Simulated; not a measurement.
{"formula": "BaAu2F12", "space_group": "P-43m", "property": "piezoelectric response", "method": {"name": "r²SCAN, from the Berry phases and stresses of strained cells, the Born charges and the vibrations at Γ, at 0 K", "program": "dft", "known_error": "In our tests of r²SCAN on three crystals like wurtzite, d₃₃ was 2 to 20% from the measured one, and a soft crystal's coefficients, or those whose electrons' and atoms' parts largely cancel, can be much further off."}, "notes": ["The values leave out spin–orbit coupling.", "The remaining notes are on the crystal's structure and ground state.", "A real form can lie above another if it is made at high pressure or temperature. DFT can also misrank two forms, as r²SCAN puts rutile above anatase, and hcp Co above bcc.", "In our tests on compounds of Rh, Ir, Pd, Pt or Au with oxygen or a halogen, the gap in r²SCAN was typically 30 to 50% narrower than HSE06's, which may itself be too wide.", "With spin–orbit coupling a gap in r²SCAN is usually too narrow, so it needn't be nearer the real one than the gap without."], "caution": "Some of these results are doubtful; see the notes after them.", "structure": {"cell": {"a": 10.267}, "sites": [["Ba", "1a", 0, 0, 0], ["Ba", "3d", 0.5, 0, 0], ["Au", "4e", 0.2141, 0.2141, 0.2141], ["Au", "4e", 0.7164, 0.7164, 0.7164], ["F", "12i", 0.0858, 0.0858, 0.2654], ["F", "12i", 0.1578, 0.1578, 0.6496], ["F", "12i", 0.3356, 0.3356, 0.1507], ["F", "12i", 0.4049, 0.4049, 0.7804]], "relaxed_in": "r²SCAN", "starting_structure": "a measured one from the Crystallography Open Database"}, "values": {"largest_longitudinal_e_C_per_m2": null, "largest_longitudinal_d_pC_per_N": null, "largest_shear_d_pC_per_N": null, "size_of_hydrostatic_d_pC_per_N": null, "largest_longitudinal_g_mV_m_per_N": null, "largest_thickness_coupling_k2_percent": null, "largest_shear_thickness_coupling_k2_percent": null, "largest_clamped_film_e31f_C_per_m2": null, "largest_harvesting_figure_GPa": null, "e_C_per_m2": null, "d_pC_per_N": null}, "ground_state": {"method": "r²SCAN", "program": "dft", "energy_above_hull_meV_per_atom": 39, "magnetic_order": "none"}, "notes_on_the_results": {"notes": ["No reliable coefficients were found. A vibration at Γ is imaginary, at 55i cm⁻¹, so in r²SCAN the crystal would distort, unless zero-point motion or heat holds it. The response to a strain is given only at a minimum. That vibration's kinetic energy is 98% F. Moving the atoms along the vibration at 55i cm⁻¹ would lower the space group to P-4, R3 or Cm, or further, depending on how its components are combined.", "The remaining notes are on the crystal's structure and ground state.", "The crystal's relaxation moved far from the starting structure.", "Its volume ends 12% larger than in the measured structure from which it began, which is beyond the usual error.", "The crystal lies 39 meV per atom above another structure of this formula, one built by analogy with a form of BaSb₂F₁₂, in space group P1.", "The ground state's band edges weren't searched for again with spin–orbit coupling, so its gap with that may be too wide."]}, "run_times": {"this_property": ["r²SCAN DFPT Γ-point phonons, permittivity and Born charges with their ground state (60 atoms, 3×3×3 k-mesh, further k-points of its own for the field's response): 8.0 min on 16 vCPUs (AMD EPYC)."]}}